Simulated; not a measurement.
{"formula": "Tl2BaMoCl8", "space_group": "P2/m", "property": "refractive index and optical absorption", "method": {"name": "r²SCAN+U+rVV10 by independent particles, moved to HSE06's gap, without excitons, local fields, phonons or spin–orbit coupling", "program": "dft", "known_error": "We have no test on magnets, and in our tests on 54 other crystals with direct gaps over 1.2 eV, it missed the refractive index measured below the gap by 3% on average."}, "notes": ["In a magnet one shift for all transitions is crude, and those within an ion's own shell, which colour many such crystals, are missing. With Tl, spin–orbit coupling could lower the edge by anything from almost nothing to about 1.2 eV, and no value from this spectrum is corrected for that. If p, d or f levels of Tl form a band edge, spin–orbit coupling mixes them, which can brighten a weak or forbidden transition, though not one that parity forbids.", "Spin–orbit coupling, which is left out, may change the gap and this spectrum.", "The onsets share the error of HSE06's gap. In our one test on a magnet of a 4d or 5d metal HSE06's gap was about 2 eV wider than the measured one, and in 44 magnetic insulators of 3d metals it missed by 0.7 eV on average.", "The remaining notes are on the crystal's structure and ground state.", "r²SCAN+U+rVV10 can choose the wrong magnetic order, or give one to a crystal that really has none."], "caution": "Some of these results are doubtful; see the notes after them.", "structure": {"cell": {"a": 5.714, "b": 8.852, "c": 7.412, "beta": 106.56}, "sites": [["Tl", "2i", 0, 0.2597, 0], ["Ba", "1g", 0.5, 0, 0.5], ["Mo", "1h", 0.5, 0.5, 0.5], ["Cl", "2m", -0.0355, 0, 0.2525], ["Cl", "2n", 0.0886, 0.5, 0.3251], ["Cl", "4o", 0.4384, 0.3023, 0.7129]], "relaxed_in": "r²SCAN+U+rVV10 (U = 2.7 eV on Mo)", "starting_structure": "a calculated one from the Alexandria database"}, "values": {"refractive_index_at_long_wavelengths": 2.17, "electronic_permittivity": 4.69, "refractive_index_at_589_nm": 1.66, "refractive_index_at_589_nm_by_polarisation": {"at 27° from c": 1.13, "along b": 1.7, "at 11° from a": 2.05}, "birefringence_at_long_wavelengths": 0.388, "birefringence_at_589_nm": 0.918, "abbe_number": null, "onset_of_direct_absorption_at_1_per_μm_eV": 1.32, "onset_above_band_gap_eV": 0.17, "onset_of_direct_absorption_at_10_per_μm_eV": 1.58, "direct_absorption_at_589_nm_per_μm": 5.8, "efficiency_of_an_ideal_solar_cell_0.5_μm_thick_by_direct_absorption_percent": 27.5}, "ground_state": {"method": "r²SCAN+U+rVV10", "program": "dft", "energy_above_hull_meV_per_atom": 113, "magnetic_order": "antiferromagnetic", "kind_of_order_is_decided_in_this_method": false}, "notes_on_the_results": {"notes": ["Every transition is moved up by 0.63 eV, which makes the least direct gap 1.32 eV, as in HSE06. The band gap in HSE06 is 1.15 eV, and without phonons nothing is absorbed between the two.", "The transition across r²SCAN+U+rVV10's least direct gap is weak: its Kane energy 2|p|²/m is 0.05 eV, as a mean over polarisations. No transition at that point up to 3.0 eV higher has a mean Kane energy of 1 eV.", "The polarisations' onsets lie close together: their spread, from where one reaches 1 per μm to where all do, is 0.07 eV.", "Up to 8 eV, the mean ε₂, smoothed by 0.1 eV, has 5 peaks, of which the lowest in energy and the most prominent are 5.3 at 1.7 eV, 0.87 at 4.0 eV, 5.4 at 7.0 eV and 5.6 at 7.7 eV.", "Light of 589 nm lies above the direct gap, so the index there is the real part of a complex one, which we haven't tested and which can change fast with the wavelength. The mean index rises by 0.5875 from 656 to 486 nm, for an Abbe number of 1.1, which doesn't count, since the crystal absorbs at or near those wavelengths.", "Sunlight (AM1.5G) offers 42.3 mA/cm² above the band gap of 1.15 eV, of which a film 500 nm thick on a mirror, with no reflection at its front, absorbs 34.9 by direct transitions. With only the radiative loss of a perfect absorber with that gap, a film's efficiency would be 27.5%.", "The remaining notes are on the crystal's structure and ground state.", "The crystal's relaxation moved far from the starting structure.", "Started from a learned potential's guess instead, DFT relaxes the crystal into another form, with space group P-1 and 29.60 Å³ per atom, which is 3 meV per atom lower.", "The gap in r²SCAN+U+rVV10 may be too narrow, but a U on Mo or W can also open a gap in a crystal that is really a metal."]}, "run_times": {"this_property": ["HSE06 single point with band energies (24 atoms, 12 k-points, bands at 7 k-points, spin-polarised): 49 s on 32 vCPUs (Intel Xeon).", "r²SCAN+U+rVV10 single point with independent-particle optics (24 atoms, 60 k-points, 252 bands, k·p interpolation between the k-points, spin-polarised): 2.4 min on 16 vCPUs (Intel Xeon).", "r²SCAN+U+rVV10 single point with independent-particle optics (24 atoms, 60 k-points, 1 k-point for the optics, 58 empty bands, spin-polarised): 54 s on 16 vCPUs (Intel Xeon).", "Together these used 79 vCPU-minutes."]}}